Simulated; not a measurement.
{"material": "amorphous Al₀.₈Mg₀.₂O₁.₄ on GaN", "family": "amorphous insulators on GaN and silicon carbide", "design": {"channel": "GaN", "host": "Al", "guest": "Mg", "share": 0.2, "nitrogen": 0}, "what": "one periodic stack of amorphous Al₀.₈Mg₀.₂O₁.₄ and GaN(0001), with two interfaces", "formula": "Al44Ga120Mg11H18N120O86", "method": "Quenched from the melt with the learned potential PET-MAD, and partly relaxed in r²SCAN with the channel's inner planes held. The barriers use this stack's line-up, HSE06 edges for the channel, and dielectric-dependent PBE0 edges for the vibrating glass. The channel is two mirrored halves, whose backs are capped with hydrogen and face each other across a gap.", "check_against_measurements": {"summary": "Barriers for holes were compared with 18 photoemission values from three groups, mostly of simple oxides on GaN. A change of insulator within one group's values was 0.63 eV off, against 1.03 eV for predicting no change, but among the metal oxides alone it was hardly better than predicting no change. Barriers for electrons failed the same check (1.6 eV off, no better than no change), and oxynitrides, the interface's own dipole and the other properties are unchecked.", "properties": {"barrier for holes": {"bar": "missed, with an error in a change of 0.63 eV, where 0.5 was allowed and predicting no change gives 1.03", "least_change_taken_as_resolved": "0.65 eV"}}, "failed": {"barrier for electrons": "an error in a change of 1.63 eV, against a bar of 0.50 and 1.60 for predicting no change"}}, "known_limit": "Against 12 measured cases on GaN and SiC, ten of this method's conduction edges were within about 0.8 eV, as often high as low. MgO's was about 3 eV too low, and that of an oxide of Al and Ti 1.5 eV too high. So a change in the barrier for electrons between insulators was no better than predicting none.", "caveats": ["By our own rule, a cell is partly crystallised if its cations' strongest Bragg peak is over half a perfect crystal's. Glassy ones have 0.15 to 0.4 of it, and some lie between.", "The hybrid's gaps of these glasses can miss those of real films by about 2 eV either way. Silica's is 9.9 eV against a measured 8.9 (Afanas'ev and Stesmans, 2000), and MgO's barriers on GaN are 2.3 eV for holes and 0.1 for electrons, against a measured 1.2 and 2.8 (Supardan and colleagues, 2019)."], "against_photoemission": "This very pair wasn't compared. In the check's Al₂O₃ on GaN, the insulator's conduction edge over the channel's valence edge is 0.13 eV above the median of 3 series of measurements (whose values span 0.8 eV), and the barrier for holes is within 0.1 eV of the median of 2 series of measurements (whose values span 0.8 eV). This design may miss by another amount.", "quench_ps": 13.8, "partly_crystallised": false, "strongest_bragg_peak_of_the_cations": 0.181, "barriers_ev": {"electrons": 2.067, "holes": 1.762}, "r2scan_gap_at_one_k_point_ev": 2.361, "largest_force_left_ev_angstrom": 0.135, "structure_from_learned_potential": {"lattice_angstrom": [[9.567, 5.524, 0.0], [-9.567, 5.524, 0.0], [0.0, 0.0, 46.165]], "sites_fractional": [["Ga", 0.0047, 0.5027, 0.6092], ["Ga", 0.166, 0.8349, 0.606], ["Ga", 0.0036, 0.9994, 0.6066], ["Ga", 0.1684, 0.3353, 0.6086], ["Ga", 0.3408, 0.6715, 0.6064], ["Ga", 0.3368, 0.1671, 0.6077], ["Ga", 0.5049, 0.5055, 0.6085], ["Ga", 0.6757, 0.8379, 0.6073], ["Ga", 0.5029, 0.9998, 0.6045], ["Ga", 0.6753, 0.335, 0.6081], ["Ga", 0.8377, 0.6643, 0.6064], ["Ga", 0.8388, 0.1644, 0.6083], ["N", 0.1719, 0.6694, 0.5944], ["N", 0.3352, 0.0014, 0.5928], ["N", 0.1706, 0.1697, 0.5947], ["N", 0.336, 0.5009, 0.5942], ["N", 0.5075, 0.8343, 0.5928], ["N", 0.5051, 0.3365, 0.5957], ["N", 0.6715, 0.6687, 0.5944], ["N", 0.8387, 0.9999, 0.5926], ["N", 0.6717, 0.1668, 0.5941], ["N", 0.839, 0.4998, 0.593], ["N", 0.0007, 0.8327, 0.5924], ["N", 0.0038, 0.3363, 0.5946], ["Ga", 0.1667, 0.6664, 0.5516], ["Ga", 0.3331, 0.0002, 0.5508], ["Ga", 0.167, 0.1673, 0.5518], ["Ga", 0.3334, 0.4996, 0.5517], ["Ga", 0.5012, 0.8331, 0.5508], ["Ga", 0.501, 0.334, 0.5522], ["Ga", 0.6673, 0.6671, 0.5516], ["Ga", 0.8338, 0.0, 0.551], ["Ga", 0.6683, 0.1674, 0.5515], ["Ga", 0.8344, 0.4999, 0.5513], ["Ga", 0.9998, 0.8332, 0.5508], ["Ga", 0.0005, 0.334, 0.5521], ["N", 0.0, 0.5, 0.5376], ["N", 0.1667, 0.8333, 0.5376], ["N", 0.0, 0.0, 0.5376], ["N", 0.1667, 0.3333, 0.5376], ["N", 0.3333, 0.6667, 0.5376], ["N", 0.3333, 0.1667, 0.5376], ["N", 0.5, 0.5, 0.5376], ["N", 0.6667, 0.8333, 0.5376], ["N", 0.5, 0.0, 0.5376], ["N", 0.6667, 0.3333, 0.5376], ["N", 0.8333, 0.6667, 0.5376], ["N", 0.8333, 0.1667, 0.5376], ["Ga", 0.0, 0.5, 0.4952], ["Ga", 0.1667, 0.8333, 0.4952], ["Ga", 0.0, 0.0, 0.4952], ["Ga", 0.1667, 0.3333, 0.4952], ["Ga", 0.3333, 0.6667, 0.4952], ["Ga", 0.3333, 0.1667, 0.4952], ["Ga", 0.5, 0.5, 0.4952], ["Ga", 0.6667, 0.8333, 0.4952], ["Ga", 0.5, 0.0, 0.4952], ["Ga", 0.6667, 0.3333, 0.4952], ["Ga", 0.8333, 0.6667, 0.4952], ["Ga", 0.8333, 0.1667, 0.4952], ["N", 0.1667, 0.6667, 0.4814], ["N", 0.3333, 1.0, 0.4814], ["N", 0.1667, 0.1667, 0.4814], ["N", 0.3333, 0.5, 0.4814], ["N", 0.5, 0.8333, 0.4814], ["N", 0.5, 0.3333, 0.4814], ["N", 0.6667, 0.6667, 0.4814], ["N", 0.8333, 1.0, 0.4814], ["N", 0.6667, 0.1667, 0.4814], ["N", 0.8333, 0.5, 0.4814], ["N", 0.0, 0.8333, 0.4814], ["N", 1.0, 0.3333, 0.4814], ["Ga", 0.1667, 0.6667, 0.439], ["Ga", 0.3333, 1.0, 0.439], ["Ga", 0.1667, 0.1667, 0.439], ["Ga", 0.3333, 0.5, 0.439], ["Ga", 0.5, 0.8333, 0.439], ["Ga", 0.5, 0.3333, 0.439], ["Ga", 0.6667, 0.6667, 0.439], ["Ga", 0.8333, 1.0, 0.439], ["Ga", 0.6667, 0.1667, 0.439], ["Ga", 0.8333, 0.5, 0.439], ["Ga", 0.0, 0.8333, 0.439], ["Ga", 1.0, 0.3333, 0.439], ["N", 0.0, 0.5, 0.4251], ["N", 0.1667, 0.8333, 0.4251], ["N", 0.0, 0.0, 0.4251], ["N", 0.1667, 0.3333, 0.4251], ["N", 0.3333, 0.6667, 0.4251], ["N", 0.3333, 0.1667, 0.4251], ["N", 0.5, 0.5, 0.4251], ["N", 0.6667, 0.8333, 0.4251], ["N", 0.5, 0.0, 0.4251], ["N", 0.6667, 0.3333, 0.4251], ["N", 0.8333, 0.6667, 0.4251], ["N", 0.8333, 0.1667, 0.4251], ["Ga", 0.0, 0.5, 0.3827], ["Ga", 0.1667, 0.8333, 0.3827], ["Ga", 0.0, 0.0, 0.3827], ["Ga", 0.1667, 0.3333, 0.3827], ["Ga", 0.3333, 0.6667, 0.3827], ["Ga", 0.3333, 0.1667, 0.3827], ["Ga", 0.5, 0.5, 0.3827], ["Ga", 0.6667, 0.8333, 0.3827], ["Ga", 0.5, 0.0, 0.3827], ["Ga", 0.6667, 0.3333, 0.3827], ["Ga", 0.8333, 0.6667, 0.3827], ["Ga", 0.8333, 0.1667, 0.3827], ["N", 0.1667, 0.6667, 0.3689], ["N", 0.3333, 1.0, 0.3689], ["N", 0.1667, 0.1667, 0.3689], ["N", 0.3333, 0.5, 0.3689], ["N", 0.5, 0.8333, 0.3689], ["N", 0.5, 0.3333, 0.3689], ["N", 0.6667, 0.6667, 0.3689], ["N", 0.8333, 1.0, 0.3689], ["N", 0.6667, 0.1667, 0.3689], ["N", 0.8333, 0.5, 0.3689], ["N", 0.0, 0.8333, 0.3689], ["N", 1.0, 0.3333, 0.3689], ["H", 0.3333, 1.0, 0.3468], ["H", 0.1667, 0.1667, 0.3468], ["H", 0.3333, 0.5, 0.3468], ["H", 0.5, 0.8333, 0.3468], ["H", 0.6667, 0.6667, 0.3468], ["H", 0.6667, 0.1667, 0.3468], ["H", 0.8333, 0.5, 0.3468], ["H", 0.0, 0.8333, 0.3468], ["H", 1.0, 0.3333, 0.3468], ["Ga", 0.0005, 0.5013, 0.0027], ["Ga", 0.1617, 0.8343, 0.9994], ["Ga", 0.0025, 0.9993, 0.9995], ["Ga", 0.1717, 0.335, 0.0025], ["Ga", 0.3339, 0.6677, 0.0026], ["Ga", 0.3321, 0.1655, 0.0002], ["Ga", 0.5071, 0.5081, 0.0004], ["Ga", 0.6709, 0.835, 0.0017], ["Ga", 0.5013, 0.9981, 0.9999], ["Ga", 0.6624, 0.3326, 0.9947], ["Ga", 0.8323, 0.669, 0.9971], ["Ga", 0.8444, 0.1683, 0.0008], ["N", 0.1673, 0.6707, 0.0148], ["N", 0.3341, 0.9965, 0.0138], ["N", 0.1666, 0.1657, 0.0141], ["N", 0.3384, 0.5019, 0.0152], ["N", 0.5031, 0.8353, 0.0143], ["N", 0.5026, 0.3363, 0.0124], ["N", 0.6717, 0.6698, 0.0145], ["N", 0.8372, 0.0009, 0.0147], ["N", 0.6717, 0.1705, 0.0108], ["N", 0.8271, 0.4982, 0.0112], ["N", 0.9963, 0.8315, 0.0141], ["N", 0.0043, 0.3359, 0.0157], ["Ga", 0.1668, 0.668, 0.0566], ["Ga", 0.3329, 0.9987, 0.056], ["Ga", 0.1663, 0.1658, 0.0564], ["Ga", 0.3344, 0.5002, 0.0569], ["Ga", 0.5007, 0.8341, 0.0566], ["Ga", 0.501, 0.3339, 0.0553], ["Ga", 0.6679, 0.667, 0.0564], ["Ga", 0.8345, 0.0003, 0.0565], ["Ga", 0.6677, 0.1682, 0.0551], ["Ga", 0.831, 0.4998, 0.055], ["Ga", 0.9991, 0.8326, 0.0559], ["Ga", 0.0006, 0.3335, 0.0572], ["N", 0.0, 0.5, 0.0701], ["N", 0.1667, 0.8333, 0.0701], ["N", 0.0, 0.0, 0.0701], ["N", 0.1667, 0.3333, 0.0701], ["N", 0.3333, 0.6667, 0.0701], ["N", 0.3333, 0.1667, 0.0701], ["N", 0.5, 0.5, 0.0701], ["N", 0.6667, 0.8333, 0.0701], ["N", 0.5, 0.0, 0.0701], ["N", 0.6667, 0.3333, 0.0701], ["N", 0.8333, 0.6667, 0.0701], ["N", 0.8333, 0.1667, 0.0701], ["Ga", 0.0, 0.5, 0.1125], ["Ga", 0.1667, 0.8333, 0.1125], ["Ga", 0.0, 0.0, 0.1125], ["Ga", 0.1667, 0.3333, 0.1125], ["Ga", 0.3333, 0.6667, 0.1125], ["Ga", 0.3333, 0.1667, 0.1125], ["Ga", 0.5, 0.5, 0.1125], ["Ga", 0.6667, 0.8333, 0.1125], ["Ga", 0.5, 0.0, 0.1125], ["Ga", 0.6667, 0.3333, 0.1125], ["Ga", 0.8333, 0.6667, 0.1125], ["Ga", 0.8333, 0.1667, 0.1125], ["N", 0.1667, 0.6667, 0.1264], ["N", 0.3333, 1.0, 0.1264], ["N", 0.1667, 0.1667, 0.1264], ["N", 0.3333, 0.5, 0.1264], ["N", 0.5, 0.8333, 0.1264], ["N", 0.5, 0.3333, 0.1264], ["N", 0.6667, 0.6667, 0.1264], ["N", 0.8333, 1.0, 0.1264], ["N", 0.6667, 0.1667, 0.1264], ["N", 0.8333, 0.5, 0.1264], ["N", 0.0, 0.8333, 0.1264], ["N", 1.0, 0.3333, 0.1264], ["Ga", 0.1667, 0.6667, 0.1688], ["Ga", 0.3333, 1.0, 0.1688], ["Ga", 0.1667, 0.1667, 0.1688], ["Ga", 0.3333, 0.5, 0.1688], ["Ga", 0.5, 0.8333, 0.1688], ["Ga", 0.5, 0.3333, 0.1688], ["Ga", 0.6667, 0.6667, 0.1688], ["Ga", 0.8333, 1.0, 0.1688], ["Ga", 0.6667, 0.1667, 0.1688], ["Ga", 0.8333, 0.5, 0.1688], ["Ga", 0.0, 0.8333, 0.1688], ["Ga", 1.0, 0.3333, 0.1688], ["N", 0.0, 0.5, 0.1826], ["N", 0.1667, 0.8333, 0.1826], ["N", 0.0, 0.0, 0.1826], ["N", 0.1667, 0.3333, 0.1826], ["N", 0.3333, 0.6667, 0.1826], ["N", 0.3333, 0.1667, 0.1826], ["N", 0.5, 0.5, 0.1826], ["N", 0.6667, 0.8333, 0.1826], ["N", 0.5, 0.0, 0.1826], ["N", 0.6667, 0.3333, 0.1826], ["N", 0.8333, 0.6667, 0.1826], ["N", 0.8333, 0.1667, 0.1826], ["Ga", 0.0, 0.5, 0.225], ["Ga", 0.1667, 0.8333, 0.225], ["Ga", 0.0, 0.0, 0.225], ["Ga", 0.1667, 0.3333, 0.225], ["Ga", 0.3333, 0.6667, 0.225], ["Ga", 0.3333, 0.1667, 0.225], ["Ga", 0.5, 0.5, 0.225], ["Ga", 0.6667, 0.8333, 0.225], ["Ga", 0.5, 0.0, 0.225], ["Ga", 0.6667, 0.3333, 0.225], ["Ga", 0.8333, 0.6667, 0.225], ["Ga", 0.8333, 0.1667, 0.225], ["N", 0.1667, 0.6667, 0.2389], ["N", 0.3333, 1.0, 0.2389], ["N", 0.1667, 0.1667, 0.2389], ["N", 0.3333, 0.5, 0.2389], ["N", 0.5, 0.8333, 0.2389], ["N", 0.5, 0.3333, 0.2389], ["N", 0.6667, 0.6667, 0.2389], ["N", 0.8333, 1.0, 0.2389], ["N", 0.6667, 0.1667, 0.2389], ["N", 0.8333, 0.5, 0.2389], ["N", 0.0, 0.8333, 0.2389], ["N", 1.0, 0.3333, 0.2389], ["H", 0.3333, 1.0, 0.261], ["H", 0.1667, 0.1667, 0.261], ["H", 0.3333, 0.5, 0.261], ["H", 0.5, 0.8333, 0.261], ["H", 0.6667, 0.6667, 0.261], ["H", 0.6667, 0.1667, 0.261], ["H", 0.8333, 0.5, 0.261], ["H", 0.0, 0.8333, 0.261], ["H", 1.0, 0.3333, 0.261], ["O", 0.8396, 0.85, 0.9176], ["Al", 0.3802, 0.9592, 0.8345], ["O", 0.8871, 0.2783, 0.7663], ["Mg", 0.6692, 0.4765, 0.7455], ["O", 0.4217, 0.9936, 0.7441], ["O", 0.5384, 0.8823, 0.6981], ["Al", 0.056, 0.7656, 0.8628], ["Al", 0.4439, 0.1475, 0.7612], ["O", 0.0403, 0.1431, 0.7618], ["O", 0.5148, 0.5538, 0.9608], ["O", 0.5156, 0.8594, 0.7739], ["O", 0.8443, 0.6646, 0.7387], ["O", 0.8726, 0.8447, 0.689], ["O", 0.719, 0.3516, 0.6466], ["O", 0.3976, 0.7039, 0.8641], ["Mg", 0.6754, 0.8148, 0.7837], ["Al", 0.3353, 0.9917, 0.6605], ["O", 0.6157, 0.3056, 0.9517], ["Al", 0.93, 0.8376, 0.823], ["Al", 0.7644, 0.1095, 0.8883], ["O", 0.3186, 0.3588, 0.8636], ["Al", 0.9051, 0.9499, 0.8851], ["Mg", 0.5311, 0.7653, 0.7318], ["O", 0.6018, 0.6418, 0.7092], ["Al", 0.6008, 0.9225, 0.9393], ["O", 0.2925, 0.4361, 0.7473], ["O", 0.0186, 0.2313, 0.8175], ["O", 0.2802, 0.7492, 0.9136], ["O", 0.9235, 0.1812, 0.9636], ["O", 0.3009, 0.8755, 0.8013], ["O", 0.0384, 0.7614, 0.8214], ["O", 0.0096, 0.1146, 0.9038], ["O", 0.0395, 0.5405, 0.7353], ["O", 0.7611, 0.741, 0.8115], ["O", 0.467, 0.3034, 0.7438], ["Al", 0.214, 0.3621, 0.832], ["O", 0.7456, 0.3552, 0.7429], ["Al", 0.0101, 0.6823, 0.732], ["Al", 0.6454, 0.5591, 0.8086], ["Mg", 0.9783, 0.2981, 0.6739], ["O", 0.3695, 0.6836, 0.6473], ["Al", 0.9028, 0.3637, 0.7306], ["Mg", 0.1638, 0.3338, 0.893], ["Al", 0.1664, 0.1397, 0.7859], ["O", 0.7796, 0.9801, 0.868], ["Al", 0.1953, 0.5201, 0.7288], ["O", 0.3286, 0.1403, 0.6479], ["O", 0.6124, 0.5502, 0.9079], ["Mg", 0.1779, 0.685, 0.6738], ["Al", 0.6703, 0.4285, 0.9199], ["O", 0.3251, 0.6545, 0.963], ["Mg", 0.2351, 0.2162, 0.671], ["O", 0.8719, 0.1448, 0.6459], ["O", 0.1083, 0.4036, 0.8561], ["O", 0.194, 0.179, 0.7128], ["Al", 0.3413, 0.3312, 0.7265], ["O", 0.5915, 0.4688, 0.8419], ["Mg", 0.1607, 0.6612, 0.947], ["Al", 0.4606, 0.1293, 0.9452], ["Al", 0.6671, 0.6997, 0.9353], ["O", 0.5505, 0.7758, 0.916], ["Al", 0.4998, 0.434, 0.8755], ["O", 0.2759, 0.0748, 0.7766], ["O", 0.0439, 0.3951, 0.9137], ["O", 0.2428, 0.5581, 0.6917], ["Al", 0.6032, 0.0106, 0.7953], ["O", 0.7578, 0.0558, 0.9241], ["Mg", 0.6154, 0.3067, 0.8271], ["Al", 0.3288, 0.5117, 0.6657], ["Al", 0.3805, 0.6768, 0.901], ["O", 0.5149, 0.1342, 0.6898], ["Al", 0.9506, 0.4505, 0.8913], ["Al", 0.3503, 0.4798, 0.7841], ["Al", 0.3381, 0.8254, 0.7649], ["O", 0.9565, 0.8628, 0.8604], ["O", 0.5125, 0.0026, 0.9578], ["O", 0.469, 0.9642, 0.6439], ["Al", 0.9783, 0.819, 0.9397], ["O", 0.6818, 0.458, 0.6902], ["O", 0.0166, 0.5156, 0.6494], ["Al", 0.76, 0.3253, 0.7807], ["O", 0.8102, 0.3223, 0.8183], ["Al", 0.9831, 0.8107, 0.6654], ["Al", 0.6638, 0.2895, 0.6829], ["Al", 0.5183, 0.8472, 0.6609], ["Al", 0.8683, 0.5174, 0.6678], ["Al", 0.9367, 0.3071, 0.8389], ["O", 0.5847, 0.0482, 0.885], ["O", 0.0499, 0.3364, 0.7192], ["O", 0.682, 0.8514, 0.9619], ["O", 0.6802, 0.8689, 0.6481], ["Al", 0.1475, 0.8816, 0.7908], ["O", 0.2505, 0.8773, 0.8626], ["O", 0.0014, 0.6822, 0.6911], ["O", 0.3295, 0.1369, 0.9624], ["O", 0.9963, 0.9757, 0.9596], ["O", 0.8375, 0.4807, 0.9108], ["O", 0.0423, 0.5972, 0.8669], ["Al", 0.0304, 0.3519, 0.9498], ["O", 0.5835, 0.1636, 0.786], ["O", 0.0707, 0.82, 0.9052], ["Al", 0.4945, 0.1399, 0.8816], ["O", 0.9202, 0.1023, 0.6958], ["O", 0.012, 0.4872, 0.9638], ["Mg", 0.2159, 0.6084, 0.8452], ["O", 0.8446, 0.3522, 0.6921], ["O", 0.9954, 0.9724, 0.6466], ["O", 0.2784, 0.305, 0.801], ["O", 0.8582, 0.6555, 0.6461], ["O", 0.3862, 0.4033, 0.6908], ["O", 0.3212, 0.6859, 0.7434], ["O", 0.4529, 0.1379, 0.8448], ["O", 0.5493, 0.3121, 0.8921], ["O", 0.1926, 0.365, 0.962], ["Al", 0.9219, 0.1624, 0.785], ["O", 0.1586, 0.8495, 0.6464], ["Mg", 0.5756, 0.8757, 0.8622], ["Al", 0.0377, 0.1706, 0.7238], ["O", 0.2946, 0.8809, 0.6906], ["O", 0.8501, 0.2775, 0.873], ["Al", 0.5681, 0.5197, 0.6823], ["O", 0.3248, 0.5056, 0.9124], ["O", 0.5325, 0.5802, 0.7843], ["O", 0.1105, 0.7973, 0.9607], ["O", 0.5001, 0.5369, 0.6483], ["O", 0.3783, 0.0534, 0.911], ["O", 0.8112, 0.6791, 0.9564], ["Al", 0.8575, 0.9874, 0.6663], ["Al", 0.9061, 0.0413, 0.9379], ["O", 0.189, 0.3502, 0.6498], ["O", 0.2675, 0.5233, 0.8114], ["O", 0.0508, 0.9757, 0.8015], ["Al", 0.4539, 0.9753, 0.7083], ["O", 0.7309, 0.8498, 0.7444], ["O", 0.1387, 0.797, 0.7575], ["Al", 0.2509, 0.8807, 0.9022], ["Al", 0.7783, 0.7622, 0.7207], ["Al", 0.3471, 0.5158, 0.9497], ["O", 0.7659, 0.021, 0.7956], ["O", 0.6891, 0.4435, 0.7906], ["O", 0.5343, 0.955, 0.8296]]}, "structure_after_r2scan": {"lattice_angstrom": [[9.567, 5.524, 0.0], [-9.567, 5.524, 0.0], [0.0, 0.0, 46.165]], "sites_fractional": [["Ga", 0.001, 0.5003, 0.6096], ["Ga", 0.1628, 0.8328, 0.6064], ["Ga", 0.0001, 0.9968, 0.6071], ["Ga", 0.1654, 0.3333, 0.6086], ["Ga", 0.3377, 0.6692, 0.6067], ["Ga", 0.3334, 0.1652, 0.608], ["Ga", 0.5017, 0.5041, 0.6089], ["Ga", 0.6721, 0.8366, 0.6077], ["Ga", 0.4994, 0.9977, 0.6048], ["Ga", 0.6723, 0.3327, 0.6081], ["Ga", 0.8346, 0.6624, 0.6063], ["Ga", 0.8364, 0.1626, 0.6086], ["N", 0.1689, 0.6672, 0.5946], ["N", 0.3322, 0.9999, 0.593], ["N", 0.1673, 0.1673, 0.5947], ["N", 0.3335, 0.4994, 0.5942], ["N", 0.5043, 0.8324, 0.5929], ["N", 0.5022, 0.335, 0.5958], ["N", 0.6685, 0.6674, 0.5946], ["N", 0.8359, 0.9979, 0.5927], ["N", 0.6687, 0.1642, 0.5941], ["N", 0.8363, 0.4979, 0.593], ["N", 0.9983, 0.8311, 0.5924], ["N", 0.0011, 0.3347, 0.5946], ["Ga", 0.1664, 0.6662, 0.5519], ["Ga", 0.3328, 0.0001, 0.5511], ["Ga", 0.1666, 0.167, 0.552], ["Ga", 0.3332, 0.4995, 0.5518], ["Ga", 0.501, 0.8329, 0.551], ["Ga", 0.5007, 0.3339, 0.5524], ["Ga", 0.667, 0.6671, 0.5519], ["Ga", 0.8336, 0.9998, 0.5513], ["Ga", 0.668, 0.167, 0.5517], ["Ga", 0.8343, 0.4997, 0.5514], ["Ga", 0.9996, 0.8332, 0.5509], ["Ga", 0.0002, 0.3339, 0.5523], ["N", 0.0, 0.5, 0.5376], ["N", 0.1667, 0.8333, 0.5376], ["N", 0.0, 0.0, 0.5376], ["N", 0.1667, 0.3333, 0.5376], ["N", 0.3333, 0.6667, 0.5376], ["N", 0.3333, 0.1667, 0.5376], ["N", 0.5, 0.5, 0.5376], ["N", 0.6667, 0.8333, 0.5376], ["N", 0.5, 0.0, 0.5376], ["N", 0.6667, 0.3333, 0.5376], ["N", 0.8333, 0.6667, 0.5376], ["N", 0.8333, 0.1667, 0.5376], ["Ga", 0.0, 0.5, 0.4952], ["Ga", 0.1667, 0.8333, 0.4952], ["Ga", 0.0, 0.0, 0.4952], ["Ga", 0.1667, 0.3333, 0.4952], ["Ga", 0.3333, 0.6667, 0.4952], ["Ga", 0.3333, 0.1667, 0.4952], ["Ga", 0.5, 0.5, 0.4952], ["Ga", 0.6667, 0.8333, 0.4952], ["Ga", 0.5, 0.0, 0.4952], ["Ga", 0.6667, 0.3333, 0.4952], ["Ga", 0.8333, 0.6667, 0.4952], ["Ga", 0.8333, 0.1667, 0.4952], ["N", 0.1667, 0.6667, 0.4814], ["N", 0.3333, 1.0, 0.4814], ["N", 0.1667, 0.1667, 0.4814], ["N", 0.3333, 0.5, 0.4814], ["N", 0.5, 0.8333, 0.4814], ["N", 0.5, 0.3333, 0.4814], ["N", 0.6667, 0.6667, 0.4814], ["N", 0.8333, 1.0, 0.4814], ["N", 0.6667, 0.1667, 0.4814], ["N", 0.8333, 0.5, 0.4814], ["N", 0.0, 0.8333, 0.4814], ["N", 1.0, 0.3333, 0.4814], ["Ga", 0.1667, 0.6667, 0.439], ["Ga", 0.3333, 1.0, 0.439], ["Ga", 0.1667, 0.1667, 0.439], ["Ga", 0.3333, 0.5, 0.439], ["Ga", 0.5, 0.8333, 0.439], ["Ga", 0.5, 0.3333, 0.439], ["Ga", 0.6667, 0.6667, 0.439], ["Ga", 0.8333, 1.0, 0.439], ["Ga", 0.6667, 0.1667, 0.439], ["Ga", 0.8333, 0.5, 0.439], ["Ga", 0.0, 0.8333, 0.439], ["Ga", 1.0, 0.3333, 0.439], ["N", 0.0, 0.5, 0.4251], ["N", 0.1667, 0.8333, 0.4251], ["N", 0.0, 0.0, 0.4251], ["N", 0.1667, 0.3333, 0.4251], ["N", 0.3333, 0.6667, 0.4251], ["N", 0.3333, 0.1667, 0.4251], ["N", 0.5, 0.5, 0.4251], ["N", 0.6667, 0.8333, 0.4251], ["N", 0.5, 0.0, 0.4251], ["N", 0.6667, 0.3333, 0.4251], ["N", 0.8333, 0.6667, 0.4251], ["N", 0.8333, 0.1667, 0.4251], ["Ga", 0.0, 0.5, 0.3827], ["Ga", 0.1667, 0.8333, 0.3827], ["Ga", 0.0, 0.0, 0.3827], ["Ga", 0.1667, 0.3333, 0.3827], ["Ga", 0.3333, 0.6667, 0.3827], ["Ga", 0.3333, 0.1667, 0.3827], ["Ga", 0.5, 0.5, 0.3827], ["Ga", 0.6667, 0.8333, 0.3827], ["Ga", 0.5, 0.0, 0.3827], ["Ga", 0.6667, 0.3333, 0.3827], ["Ga", 0.8333, 0.6667, 0.3827], ["Ga", 0.8333, 0.1667, 0.3827], ["N", 0.1667, 0.6667, 0.3689], ["N", 0.3333, 1.0, 0.3689], ["N", 0.1667, 0.1667, 0.3689], ["N", 0.3333, 0.5, 0.3689], ["N", 0.5, 0.8333, 0.3689], ["N", 0.5, 0.3333, 0.3689], ["N", 0.6667, 0.6667, 0.3689], ["N", 0.8333, 1.0, 0.3689], ["N", 0.6667, 0.1667, 0.3689], ["N", 0.8333, 0.5, 0.3689], ["N", 0.0, 0.8333, 0.3689], ["N", 1.0, 0.3333, 0.3689], ["H", 0.3333, 1.0, 0.3468], ["H", 0.1667, 0.1667, 0.3468], ["H", 0.3333, 0.5, 0.3468], ["H", 0.5, 0.8333, 0.3468], ["H", 0.6667, 0.6667, 0.3468], ["H", 0.6667, 0.1667, 0.3468], ["H", 0.8333, 0.5, 0.3468], ["H", 0.0, 0.8333, 0.3468], ["H", 1.0, 0.3333, 0.3468], ["Ga", 0.9974, 0.5006, 0.0028], ["Ga", 0.1584, 0.8335, 0.9993], ["Ga", 0.9996, 0.9989, 0.9993], ["Ga", 0.1687, 0.3345, 0.0023], ["Ga", 0.3306, 0.667, 0.0024], ["Ga", 0.3297, 0.1652, 0.0002], ["Ga", 0.504, 0.5075, 0.0002], ["Ga", 0.668, 0.8346, 0.0016], ["Ga", 0.4982, 0.9974, 0.9999], ["Ga", 0.66, 0.3323, 0.9949], ["Ga", 0.8296, 0.669, 0.9971], ["Ga", 0.8417, 0.1679, 0.0006], ["N", 0.1644, 0.6701, 0.0148], ["N", 0.3315, 0.996, 0.0138], ["N", 0.1641, 0.1654, 0.014], ["N", 0.3356, 0.5013, 0.0152], ["N", 0.5002, 0.8346, 0.0143], ["N", 0.5003, 0.3362, 0.0124], ["N", 0.6688, 0.6695, 0.0145], ["N", 0.8348, 0.0008, 0.0146], ["N", 0.6691, 0.1697, 0.0109], ["N", 0.8248, 0.4984, 0.0115], ["N", 0.9939, 0.8317, 0.0141], ["N", 0.0018, 0.3351, 0.0157], ["Ga", 0.1666, 0.668, 0.0565], ["Ga", 0.3326, 0.9986, 0.0559], ["Ga", 0.166, 0.1659, 0.0562], ["Ga", 0.3341, 0.5001, 0.0568], ["Ga", 0.5004, 0.834, 0.0565], ["Ga", 0.5007, 0.334, 0.0553], ["Ga", 0.6677, 0.667, 0.0562], ["Ga", 0.8343, 0.0002, 0.0564], ["Ga", 0.6674, 0.1681, 0.055], ["Ga", 0.8306, 0.4998, 0.055], ["Ga", 0.9988, 0.8327, 0.0559], ["Ga", 0.0004, 0.3334, 0.0571], ["N", 0.0, 0.5, 0.0701], ["N", 0.1667, 0.8333, 0.0701], ["N", 0.0, 0.0, 0.0701], ["N", 0.1667, 0.3333, 0.0701], ["N", 0.3333, 0.6667, 0.0701], ["N", 0.3333, 0.1667, 0.0701], ["N", 0.5, 0.5, 0.0701], ["N", 0.6667, 0.8333, 0.0701], ["N", 0.5, 0.0, 0.0701], ["N", 0.6667, 0.3333, 0.0701], ["N", 0.8333, 0.6667, 0.0701], ["N", 0.8333, 0.1667, 0.0701], ["Ga", 0.0, 0.5, 0.1125], ["Ga", 0.1667, 0.8333, 0.1125], ["Ga", 0.0, 0.0, 0.1125], ["Ga", 0.1667, 0.3333, 0.1125], ["Ga", 0.3333, 0.6667, 0.1125], ["Ga", 0.3333, 0.1667, 0.1125], ["Ga", 0.5, 0.5, 0.1125], ["Ga", 0.6667, 0.8333, 0.1125], ["Ga", 0.5, 0.0, 0.1125], ["Ga", 0.6667, 0.3333, 0.1125], ["Ga", 0.8333, 0.6667, 0.1125], ["Ga", 0.8333, 0.1667, 0.1125], ["N", 0.1667, 0.6667, 0.1264], ["N", 0.3333, 1.0, 0.1264], ["N", 0.1667, 0.1667, 0.1264], ["N", 0.3333, 0.5, 0.1264], ["N", 0.5, 0.8333, 0.1264], ["N", 0.5, 0.3333, 0.1264], ["N", 0.6667, 0.6667, 0.1264], ["N", 0.8333, 1.0, 0.1264], ["N", 0.6667, 0.1667, 0.1264], ["N", 0.8333, 0.5, 0.1264], ["N", 0.0, 0.8333, 0.1264], ["N", 1.0, 0.3333, 0.1264], ["Ga", 0.1667, 0.6667, 0.1688], ["Ga", 0.3333, 1.0, 0.1688], ["Ga", 0.1667, 0.1667, 0.1688], ["Ga", 0.3333, 0.5, 0.1688], ["Ga", 0.5, 0.8333, 0.1688], ["Ga", 0.5, 0.3333, 0.1688], ["Ga", 0.6667, 0.6667, 0.1688], ["Ga", 0.8333, 1.0, 0.1688], ["Ga", 0.6667, 0.1667, 0.1688], ["Ga", 0.8333, 0.5, 0.1688], ["Ga", 0.0, 0.8333, 0.1688], ["Ga", 1.0, 0.3333, 0.1688], ["N", 0.0, 0.5, 0.1826], ["N", 0.1667, 0.8333, 0.1826], ["N", 0.0, 0.0, 0.1826], ["N", 0.1667, 0.3333, 0.1826], ["N", 0.3333, 0.6667, 0.1826], ["N", 0.3333, 0.1667, 0.1826], ["N", 0.5, 0.5, 0.1826], ["N", 0.6667, 0.8333, 0.1826], ["N", 0.5, 0.0, 0.1826], ["N", 0.6667, 0.3333, 0.1826], ["N", 0.8333, 0.6667, 0.1826], ["N", 0.8333, 0.1667, 0.1826], ["Ga", 0.0, 0.5, 0.225], ["Ga", 0.1667, 0.8333, 0.225], ["Ga", 0.0, 0.0, 0.225], ["Ga", 0.1667, 0.3333, 0.225], ["Ga", 0.3333, 0.6667, 0.225], ["Ga", 0.3333, 0.1667, 0.225], ["Ga", 0.5, 0.5, 0.225], ["Ga", 0.6667, 0.8333, 0.225], ["Ga", 0.5, 0.0, 0.225], ["Ga", 0.6667, 0.3333, 0.225], ["Ga", 0.8333, 0.6667, 0.225], ["Ga", 0.8333, 0.1667, 0.225], ["N", 0.1667, 0.6667, 0.2389], ["N", 0.3333, 1.0, 0.2389], ["N", 0.1667, 0.1667, 0.2389], ["N", 0.3333, 0.5, 0.2389], ["N", 0.5, 0.8333, 0.2389], ["N", 0.5, 0.3333, 0.2389], ["N", 0.6667, 0.6667, 0.2389], ["N", 0.8333, 1.0, 0.2389], ["N", 0.6667, 0.1667, 0.2389], ["N", 0.8333, 0.5, 0.2389], ["N", 0.0, 0.8333, 0.2389], ["N", 1.0, 0.3333, 0.2389], ["H", 0.3333, 1.0, 0.261], ["H", 0.1667, 0.1667, 0.261], ["H", 0.3333, 0.5, 0.261], ["H", 0.5, 0.8333, 0.261], ["H", 0.6667, 0.6667, 0.261], ["H", 0.6667, 0.1667, 0.261], ["H", 0.8333, 0.5, 0.261], ["H", 0.0, 0.8333, 0.261], ["H", 1.0, 0.3333, 0.261], ["O", 0.8325, 0.8494, 0.9177], ["Al", 0.3699, 0.9605, 0.8341], ["O", 0.8721, 0.2728, 0.766], ["Mg", 0.6549, 0.4781, 0.7494], ["O", 0.4091, 0.9913, 0.7442], ["O", 0.5271, 0.8786, 0.6984], ["Al", 0.0472, 0.7637, 0.8624], ["Al", 0.4312, 0.1445, 0.7617], ["O", 0.0283, 0.1407, 0.762], ["O", 0.5089, 0.5538, 0.9609], ["O", 0.503, 0.8556, 0.7739], ["O", 0.8326, 0.662, 0.7391], ["O", 0.8624, 0.8396, 0.6891], ["O", 0.7155, 0.3436, 0.6463], ["O", 0.391, 0.7037, 0.8639], ["Mg", 0.6661, 0.8141, 0.7839], ["Al", 0.3274, 0.9879, 0.6608], ["O", 0.6104, 0.3045, 0.9521], ["Al", 0.9189, 0.8351, 0.8232], ["Al", 0.7559, 0.1081, 0.8882], ["O", 0.3118, 0.3579, 0.8638], ["Al", 0.8974, 0.949, 0.885], ["Mg", 0.5195, 0.7621, 0.7325], ["O", 0.5906, 0.6373, 0.7094], ["Al", 0.5945, 0.9211, 0.9392], ["O", 0.2818, 0.4332, 0.7471], ["O", 0.0096, 0.2299, 0.8173], ["O", 0.2741, 0.7496, 0.9134], ["O", 0.9185, 0.1803, 0.9633], ["O", 0.2897, 0.874, 0.8012], ["O", 0.0271, 0.7588, 0.8213], ["O", 0.0027, 0.113, 0.9039], ["O", 0.0292, 0.5381, 0.7353], ["O", 0.7481, 0.7397, 0.8125], ["O", 0.4552, 0.3004, 0.7442], ["Al", 0.2083, 0.362, 0.832], ["O", 0.7379, 0.3628, 0.7439], ["Al", 0.9978, 0.6787, 0.7323], ["Al", 0.6349, 0.5578, 0.8098], ["Mg", 0.9664, 0.2944, 0.6747], ["O", 0.3633, 0.68, 0.6476], ["Al", 0.8904, 0.3623, 0.7312], ["Mg", 0.1571, 0.3334, 0.8926], ["Al", 0.1535, 0.1369, 0.7862], ["O", 0.7715, 0.9791, 0.868], ["Al", 0.1839, 0.5167, 0.7289], ["O", 0.3194, 0.1357, 0.6481], ["O", 0.6058, 0.5487, 0.9085], ["Mg", 0.1681, 0.6806, 0.6743], ["Al", 0.6644, 0.4277, 0.9203], ["O", 0.3174, 0.6527, 0.963], ["Mg", 0.2247, 0.2114, 0.6713], ["O", 0.869, 0.1425, 0.646], ["O", 0.1013, 0.4031, 0.8558], ["O", 0.1817, 0.1758, 0.713], ["Al", 0.3299, 0.3273, 0.7266], ["O", 0.5848, 0.4705, 0.8433], ["Mg", 0.1525, 0.6585, 0.9463], ["Al", 0.4552, 0.1286, 0.9451], ["Al", 0.6612, 0.6995, 0.9352], ["O", 0.543, 0.7729, 0.9165], ["Al", 0.4915, 0.4325, 0.8763], ["O", 0.2636, 0.0725, 0.777], ["O", 0.0399, 0.3978, 0.9137], ["O", 0.2329, 0.5529, 0.6918], ["Al", 0.5915, 0.0082, 0.7948], ["O", 0.7506, 0.0545, 0.9241], ["Mg", 0.6105, 0.3083, 0.8286], ["Al", 0.3205, 0.5075, 0.6661], ["Al", 0.3745, 0.6772, 0.9007], ["O", 0.5045, 0.1296, 0.6894], ["Al", 0.9437, 0.4501, 0.8912], ["Al", 0.3425, 0.4765, 0.7838], ["Al", 0.3248, 0.8221, 0.7648], ["O", 0.9483, 0.8611, 0.8605], ["O", 0.5072, 0.0018, 0.9579], ["O", 0.4593, 0.9582, 0.6439], ["Al", 0.9722, 0.818, 0.9396], ["O", 0.674, 0.4557, 0.6879], ["O", 0.0082, 0.5108, 0.6499], ["Al", 0.7489, 0.3231, 0.7812], ["O", 0.8013, 0.3189, 0.8187], ["Al", 0.9742, 0.8059, 0.6658], ["Al", 0.6534, 0.2856, 0.6824], ["Al", 0.5105, 0.8437, 0.6614], ["Al", 0.8586, 0.5132, 0.6678], ["Al", 0.9291, 0.3053, 0.8389], ["O", 0.5768, 0.0477, 0.8849], ["O", 0.0377, 0.3334, 0.7194], ["O", 0.6775, 0.8521, 0.9619], ["O", 0.6732, 0.8677, 0.6484], ["Al", 0.1358, 0.8797, 0.7907], ["O", 0.2416, 0.8774, 0.8625], ["O", 0.9912, 0.6779, 0.6914], ["O", 0.3249, 0.1372, 0.9624], ["O", 0.99, 0.9743, 0.9595], ["O", 0.8311, 0.479, 0.9111], ["O", 0.034, 0.5962, 0.8669], ["Al", 0.0253, 0.3506, 0.9495], ["O", 0.5726, 0.161, 0.7856], ["O", 0.0633, 0.8194, 0.9054], ["Al", 0.4857, 0.1385, 0.8818], ["O", 0.9074, 0.097, 0.6964], ["O", 0.0066, 0.4847, 0.964], ["Mg", 0.2093, 0.608, 0.8446], ["O", 0.8322, 0.3472, 0.6927], ["O", 0.9874, 0.9676, 0.6468], ["O", 0.2688, 0.3024, 0.801], ["O", 0.8535, 0.6525, 0.6457], ["O", 0.377, 0.3987, 0.691], ["O", 0.3089, 0.6832, 0.7433], ["O", 0.444, 0.1384, 0.8452], ["O", 0.5423, 0.3107, 0.8927], ["O", 0.1879, 0.3653, 0.962], ["Al", 0.9097, 0.16, 0.7852], ["O", 0.1507, 0.8451, 0.6465], ["Mg", 0.5678, 0.8763, 0.8609], ["Al", 0.0255, 0.1678, 0.7242], ["O", 0.2846, 0.8774, 0.6909], ["O", 0.8445, 0.2766, 0.8733], ["Al", 0.5584, 0.516, 0.6825], ["O", 0.3185, 0.5062, 0.9123], ["O", 0.5256, 0.5726, 0.7833], ["O", 0.1034, 0.7946, 0.9608], ["O", 0.4923, 0.5336, 0.6484], ["O", 0.3704, 0.0519, 0.9113], ["O", 0.8059, 0.6792, 0.9567], ["Al", 0.8502, 0.9839, 0.6667], ["Al", 0.8994, 0.0397, 0.9376], ["O", 0.1842, 0.3473, 0.6494], ["O", 0.2647, 0.5235, 0.8115], ["O", 0.0372, 0.972, 0.8013], ["Al", 0.4434, 0.9724, 0.7087], ["O", 0.7195, 0.8462, 0.7444], ["O", 0.1272, 0.7945, 0.7574], ["Al", 0.243, 0.8801, 0.902], ["Al", 0.7669, 0.7587, 0.7209], ["Al", 0.3418, 0.5163, 0.9494], ["O", 0.754, 0.0183, 0.7957], ["O", 0.68, 0.4418, 0.7926], ["O", 0.5233, 0.9556, 0.8292]]}, "definitions": "The barrier for holes is the channel's valence edge less the insulator's, and that for electrons is the insulator's conduction edge less the channel's. By our own rule, the glass's valence edge passes over one filled level for every 20 anions, which in oxides usually puts it 0.2 to 0.7 eV under the highest, and with nitrogen can put it further. Its conduction edge passes over up to as many empty levels that are spread over fewer than ten atoms.", "run_times": ["r²SCAN and HSE06 on the channel's crystal (4 atoms): 11 s on 16 vCPUs (Intel Xeon).", "melt, quench and vibrations of the glass with PET-MAD, 6 runs (120 atoms): 1,024 to 1,135 s each on 4 vCPUs (Intel Xeon).", "r²SCAN relaxation of the glass in the DFT code, 6 runs (120 atoms): 125 to 513 s each on 16 vCPUs (AMD EPYC, Intel Xeon).", "levels of the glass in the DFT code, once with HSE06 and twice with dielectric-dependent PBE0, 6 runs (120 atoms): 179 to 343 s each on 16 vCPUs (AMD EPYC, Intel Xeon).", "melt and quench of the insulator on the channel with PET-MAD, 10 runs (309 atoms): 1,320 to 1,928 s each on 16 vCPUs (AMD EPYC).", "r²SCAN relaxation of the stack in the DFT code, 10 runs (399 atoms): 326 to 770 s each on 16 vCPUs (AMD EPYC, Intel Xeon)."]}